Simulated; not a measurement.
{"formula": "CsTl3Br8", "space_group": "P-3m1", "property": "orbital make-up of the electronic states", "method": {"name": "r²SCAN+rVV10, with Löwdin's projections of the states", "program": "our DFT code", "known_error": "In our tests on 61 crystals, our DFT code and VASP agreed within 0.05 eV on a centre and 1 point on a share nine times in ten, but another choice of orbitals often changes a share by 10 to 60% of itself, and typically moves a centre by 0.1 eV, or by 0.3 for an early metal's d and 0.7 for a metal's p."}, "notes": ["Our DFT code projects the states on free atoms' orbitals, made orthogonal by Löwdin's method, and our own script averages over energy, so counts and shares are approximate.", "A shell's centre is the mean energy of the middle 80% of its filled states, over all its element's atoms, and its marks are the means around their 10% and 90% points. Its count includes its share of the bonds, so a formally empty shell has one too.", "Energies are from the valence-band top, and states are counted down to −17 eV. A shell may have gaps between its marks, so its centre is a mean and needn't be a level. Weight in a distant band can pull a mark far out, and the centre too.", "The shares of the highest filled and the lowest empty state are means over any states that are degenerate with them. Those within 0.3 eV can differ, since a flatter band nearby can outweigh that state.", "The rest of the states lies in shells that aren't named, such as most elements' outer s, or in no orbital, as between the atoms. Most metals' empty p shells aren't projected on, so their neighbours' counts and shares take in part of that weight.", "The empty d shell of Cs isn't projected on, so the other atoms' shares take in part of that weight.", "These states are calculated without spin–orbit coupling, which would split Br 4p, Cs 5p and Tl 6p.", "The remaining notes are on the crystal's structure and ground state.", "The gap of a halide in r²SCAN+rVV10 is typically 25 to 35% too narrow, by our tests."], "values": {"filled_shells": {"Cs 5p": {"electrons_per_atom": 6.0, "centre_eV": -6.41, "lower_mark_eV": -6.4, "upper_mark_eV": -6.4}, "Tl 6s": {"electrons_per_atom": 1.4, "centre_eV": -4.5, "lower_mark_eV": -8.7, "upper_mark_eV": -1.2}, "Tl 6p": {"electrons_per_atom": 1.2, "centre_eV": null, "lower_mark_eV": null, "upper_mark_eV": -1.1}, "Br 4p": {"electrons_per_atom": 5.4, "centre_eV": -0.94, "lower_mark_eV": -2.8, "upper_mark_eV": -0.3}}, "shares_within_0.3_eV_of_the_valence_band_top_percent": {"Br 4p": 92, "Tl 6s": 6, "Tl 6p": 1, "the rest": 1}, "shares_within_0.3_eV_of_the_conduction_band_bottom_percent": {"Br 4p": 41, "Tl 6s": 36, "Tl 6p": 15, "the rest": 9}, "shares_of_the_highest_filled_state_percent": {"Br 4p": 75, "Tl 6s": 21, "Tl 6p": 1, "the rest": 2}, "shares_of_the_lowest_empty_state_percent": {"Br 4p": 37, "Tl 6s": 36, "Tl 6p": 17, "the rest": 10}}, "structure": {"cell": {"a": 7.957, "c": 10.608}, "sites": [["Cs", "1a", 0, 0, 0], ["Tl", "1b", 0, 0, 0.5], ["Tl", "2d", "1/3", "2/3", 0.1851], ["Br", "2d", "1/3", "2/3", 0.9433], ["Br", "6i", 0.1582, 0.8418, 0.2757]], "relaxed_in": "r²SCAN+rVV10", "starting_structure": "a calculated one from the Alexandria database"}, "ground_state": {"method": "r²SCAN+rVV10", "program": "our DFT code", "energy_above_hull_meV_per_atom": 91, "magnetic_order": "none"}, "notes_on_the_results": {"notes": ["Part of Tl 6p lies far down, among the s bands, which pull its lower mark down to −13.7 eV, and can pull its centre too, which comes out at −4.80 eV, so neither is given as a value.", "The highest energy at which Cs 5p holds most of the states is −6.39 eV, and the next band begins 0.70 eV above that."]}, "run_times": {"this_property": ["Our DFT code, r²SCAN+rVV10 single point with density of states (12 atoms, 48 k-points, 384-point k-mesh for the density of states): 35 s on 16 vCPUs (Intel Xeon)."]}}